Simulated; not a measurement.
{"formula": "MgFeTeO6", "space_group": "P312", "property": "effective masses", "method": {"name": "r²SCAN+U without spin–orbit coupling or phonons, as the bare bands' conductivity masses, averaged over each edge's carriers at 300 K", "program": "The DFT code and BoltzTraP2 26.3.1"}, "notes": ["A carrier's mass is the harmonic mean over directions.", "The distance to the next band is the least at one k-point, among the states within 0.1 eV of the edge.", "The masses are averaged over magnetic domains.", "The moments are held in their order, which a real crystal may have lost at 300 K. Another order, even of nearly the same energy, can halve or double a heavy mass.", "These masses can depend strongly on the U, and with the same U two codes differed by a quarter in one of our tests. Real carriers in such a crystal may hop as small polarons, which are left out.", "The remaining notes are on the crystal's structure and ground state.", "In our tests on oxides, the gap in r²SCAN with a U missed measured ones by 0.5 eV on average, and was about as often too wide as too narrow.", "r²SCAN+U can choose the wrong magnetic order, or give one to a crystal that really has none."], "caution": "Some of these results are doubtful; see the notes after them.", "structure": {"cell": {"a": 5.022, "c": 4.543}, "sites": [["Mg", "1a", 0, 0, 0], ["Fe", "1d", "1/3", "2/3", 0.5], ["Te", "1f", "2/3", "1/3", 0.5], ["O", "6l", -0.0023, 0.3539, 0.7313]], "relaxed_in": "r²SCAN+U (U = 2.5 eV on Fe)", "starting_structure": "a guess, made by putting other elements into a structure that a learned potential had relaxed, and scaling its cell"}, "values": {"electron_mass_mₑ": 3.6, "electron_masses_by_direction_mₑ": {"in the ab plane": 4.9, "along c": 2.4}, "electron_density_of_states_mass_mₑ": 4.1, "effective_density_of_conduction_states_at_300_K_per_cm3": 2.1e+20, "distance_to_the_next_conduction_band_of_its_spin_eV": 1.35, "hole_mass_mₑ": 9.3, "hole_masses_by_direction_mₑ": {"in the ab plane": 8.0, "along c": 14}, "hole_density_of_states_mass_mₑ": 13, "effective_density_of_valence_states_at_300_K_per_cm3": 1.2e+21, "distance_to_the_next_valence_band_of_its_spin_eV": 0.35}, "ground_state": {"method": "r²SCAN+U", "program": "dft", "energy_above_hull_meV_per_atom": 101, "magnetic_order": "antiferromagnetic"}, "notes_on_the_results": {"notes": ["The gap of these bands, 0.68 eV, is well under HSE06's, 1.84, but HSE06 can overstate the gaps of such compounds, so either may be the nearer.", "The magnetic cell is twice as large as the crystal's primitive cell. That folds the bands, so the next band can be the same one, brought from another wavevector.", "The remaining notes are on the crystal's structure and ground state.", "In its magnetic order, a distortion strains the crystal by up to 2.6% and shifts atoms by up to 0.07 Å, which is averaged out in the structure that is given."], "on_the_method": {"known_error": "We have no test on magnets or on bands as narrow as its electrons' and holes', whose masses depend strongly on the functional and the U, and whose real carriers often hop as small polarons."}}, "run_times": {"this_property": ["r²SCAN+U single point with band energies, 6 runs (18 atoms, 180 k-points, spin-polarised): from 17 s (bands at 1 k-point) to 70 s (bands at 320 k-points) on 16 vCPUs (AMD EPYC), summing to 4.3 min.", "BoltzTraP2, band interpolation and Boltzmann transport (18 atoms, 8 bands, 378 irreducible k-points): 9 s on 4 vCPUs (AMD EPYC).", "Together these used 69 vCPU-minutes."]}}